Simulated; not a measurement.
{"material": "amorphous Sc₀.₉Y₀.₁O₁.₅ on 4H-SiC", "family": "amorphous insulators on GaN and silicon carbide", "design": {"channel": "4H-SiC", "host": "Sc", "guest": "Y", "share": 0.1, "nitrogen": 0}, "what": "one periodic stack of amorphous Sc₀.₉Y₀.₁O₁.₅ and 4H-SiC(0001), with two interfaces", "formula": "Sc36Y4C120H24O72Si120", "method": "Quenched from the melt with the learned potential PET-MAD, and partly relaxed in r²SCAN with the channel's inner planes held. The barriers use this stack's line-up, HSE06 edges for the channel, and dielectric-dependent PBE0 edges for the vibrating glass. The channel is two mirrored halves, whose backs are capped with hydrogen and face each other across a gap.", "check_against_measurements": {"summary": "Barriers for holes were compared with 18 photoemission values from three groups, mostly of simple oxides on GaN. A change of insulator within one group's values was 0.63 eV off, against 1.03 eV for predicting no change, but among the metal oxides alone it was hardly better than predicting no change. Barriers for electrons failed the same check (1.6 eV off, no better than no change), and oxynitrides, the interface's own dipole and the other properties are unchecked.", "properties": {"barrier for holes": {"bar": "missed, with an error in a change of 0.63 eV, where 0.5 was allowed and predicting no change gives 1.03", "least_change_taken_as_resolved": "0.65 eV"}}, "failed": {"barrier for electrons": "an error in a change of 1.63 eV, against a bar of 0.50 and 1.60 for predicting no change"}}, "known_limit": "Against 12 measured cases on GaN and SiC, ten of this method's conduction edges were within about 0.8 eV, as often high as low. MgO's was about 3 eV too low, and that of an oxide of Al and Ti 1.5 eV too high. So a change in the barrier for electrons between insulators was no better than predicting none.", "caveats": ["By our own rule, a cell is partly crystallised if its cations' strongest Bragg peak is over half a perfect crystal's. Glassy ones have 0.15 to 0.4 of it, and some lie between.", "The hybrid's gaps of these glasses can miss those of real films by about 2 eV either way. Silica's is 9.9 eV against a measured 8.9 (Afanas'ev and Stesmans, 2000), and MgO's barriers on GaN are 2.3 eV for holes and 0.1 for electrons, against a measured 1.2 and 2.8 (Supardan and colleagues, 2019)."], "quench_ps": 13.8, "partly_crystallised": false, "strongest_bragg_peak_of_the_cations": 0.495, "barriers_ev": {"electrons": 0.39, "holes": 2.432}, "r2scan_gap_at_one_k_point_ev": 2.62, "largest_force_left_ev_angstrom": 0.039, "structure_from_learned_potential": {"lattice_angstrom": [[9.228, 5.328, 0.0], [-9.228, 5.328, 0.0], [0.0, 0.0, 43.701]], "sites_fractional": [["Si", 0.0078, 0.5034, 0.6272], ["Si", 0.1678, 0.8369, 0.6278], ["Si", 0.0017, 0.0028, 0.6284], ["Si", 0.1662, 0.3303, 0.6267], ["Si", 0.3387, 0.6803, 0.6258], ["Si", 0.3365, 0.1684, 0.6282], ["Si", 0.5022, 0.5034, 0.6282], ["Si", 0.6703, 0.8365, 0.6276], ["Si", 0.506, 0.0053, 0.6271], ["Si", 0.6695, 0.3369, 0.6278], ["Si", 0.8367, 0.6691, 0.6284], ["Si", 0.8357, 0.1716, 0.627], ["C", 0.1684, 0.6721, 0.6122], ["C", 0.3356, 0.0024, 0.6132], ["C", 0.1691, 0.1658, 0.6131], ["C", 0.3346, 0.5038, 0.6141], ["C", 0.5078, 0.8402, 0.612], ["C", 0.5014, 0.3362, 0.6137], ["C", 0.6693, 0.6681, 0.6137], ["C", 0.8366, 0.003, 0.6131], ["C", 0.6699, 0.1723, 0.6126], ["C", 0.8375, 0.5032, 0.6137], ["C", 0.0005, 0.8359, 0.6137], ["C", 0.0036, 0.3357, 0.6124], ["Si", 0.1666, 0.6677, 0.5694], ["Si", 0.3335, 0.0003, 0.5699], ["Si", 0.1668, 0.166, 0.5697], ["Si", 0.3335, 0.5006, 0.57], ["Si", 0.5017, 0.8348, 0.5693], ["Si", 0.5001, 0.3336, 0.57], ["Si", 0.6671, 0.6668, 0.57], ["Si", 0.8338, 0.0003, 0.5698], ["Si", 0.6671, 0.1678, 0.5696], ["Si", 0.834, 0.5006, 0.57], ["Si", 0.9998, 0.8337, 0.57], ["Si", 0.0005, 0.3337, 0.5694], ["C", 0.1667, 0.5, 0.5552], ["C", 0.3333, 0.8333, 0.5552], ["C", 0.1667, 1.0, 0.5552], ["C", 0.3333, 0.3333, 0.5552], ["C", 0.5, 0.6667, 0.5552], ["C", 0.5, 0.1667, 0.5552], ["C", 0.6667, 0.5, 0.5552], ["C", 0.8333, 0.8333, 0.5552], ["C", 0.6667, 1.0, 0.5552], ["C", 0.8333, 0.3333, 0.5552], ["C", 0.0, 0.6667, 0.5552], ["C", 0.0, 0.1667, 0.5552], ["Si", 0.1667, 0.5, 0.5119], ["Si", 0.3333, 0.8333, 0.5119], ["Si", 0.1667, 1.0, 0.5119], ["Si", 0.3333, 0.3333, 0.5119], ["Si", 0.5, 0.6667, 0.5119], ["Si", 0.5, 0.1667, 0.5119], ["Si", 0.6667, 0.5, 0.5119], ["Si", 0.8333, 0.8333, 0.5119], ["Si", 0.6667, 1.0, 0.5119], ["Si", 0.8333, 0.3333, 0.5119], ["Si", 0.0, 0.6667, 0.5119], ["Si", 0.0, 0.1667, 0.5119], ["C", 0.1667, 0.6667, 0.4974], ["C", 0.3333, 0.0, 0.4974], ["C", 0.1667, 0.1667, 0.4974], ["C", 0.3333, 0.5, 0.4974], ["C", 0.5, 0.8333, 0.4974], ["C", 0.5, 0.3333, 0.4974], ["C", 0.6667, 0.6667, 0.4974], ["C", 0.8333, 0.0, 0.4974], ["C", 0.6667, 0.1667, 0.4974], ["C", 0.8333, 0.5, 0.4974], ["C", 0.0, 0.8333, 0.4974], ["C", 0.0, 0.3333, 0.4974], ["Si", 0.1667, 0.6667, 0.4542], ["Si", 0.3333, 0.0, 0.4542], ["Si", 0.1667, 0.1667, 0.4542], ["Si", 0.3333, 0.5, 0.4542], ["Si", 0.5, 0.8333, 0.4542], ["Si", 0.5, 0.3333, 0.4542], ["Si", 0.6667, 0.6667, 0.4542], ["Si", 0.8333, 0.0, 0.4542], ["Si", 0.6667, 0.1667, 0.4542], ["Si", 0.8333, 0.5, 0.4542], ["Si", 0.0, 0.8333, 0.4542], ["Si", 0.0, 0.3333, 0.4542], ["C", 1.0, 0.5, 0.44], ["C", 0.1667, 0.8333, 0.44], ["C", 0.0, 0.0, 0.44], ["C", 0.1667, 0.3333, 0.44], ["C", 0.3333, 0.6667, 0.44], ["C", 0.3333, 0.1667, 0.44], ["C", 0.5, 0.5, 0.44], ["C", 0.6667, 0.8333, 0.44], ["C", 0.5, 1.0, 0.44], ["C", 0.6667, 0.3333, 0.44], ["C", 0.8333, 0.6667, 0.44], ["C", 0.8333, 0.1667, 0.44], ["Si", 1.0, 0.5, 0.3966], ["Si", 0.1667, 0.8333, 0.3966], ["Si", 0.0, 0.0, 0.3966], ["Si", 0.1667, 0.3333, 0.3966], ["Si", 0.3333, 0.6667, 0.3966], ["Si", 0.3333, 0.1667, 0.3966], ["Si", 0.5, 0.5, 0.3966], ["Si", 0.6667, 0.8333, 0.3966], ["Si", 0.5, 1.0, 0.3966], ["Si", 0.6667, 0.3333, 0.3966], ["Si", 0.8333, 0.6667, 0.3966], ["Si", 0.8333, 0.1667, 0.3966], ["C", 0.1667, 0.6667, 0.3822], ["C", 0.3333, 0.0, 0.3822], ["C", 0.1667, 0.1667, 0.3822], ["C", 0.3333, 0.5, 0.3822], ["C", 0.5, 0.8333, 0.3822], ["C", 0.5, 0.3333, 0.3822], ["C", 0.6667, 0.6667, 0.3822], ["C", 0.8333, 0.0, 0.3822], ["C", 0.6667, 0.1667, 0.3822], ["C", 0.8333, 0.5, 0.3822], ["C", 0.0, 0.8333, 0.3822], ["C", 0.0, 0.3333, 0.3822], ["H", 0.1667, 0.6667, 0.3577], ["H", 0.3333, 0.0, 0.3577], ["H", 0.1667, 0.1667, 0.3577], ["H", 0.3333, 0.5, 0.3577], ["H", 0.5, 0.8333, 0.3577], ["H", 0.5, 0.3333, 0.3577], ["H", 0.6667, 0.6667, 0.3577], ["H", 0.8333, 0.0, 0.3577], ["H", 0.6667, 0.1667, 0.3577], ["H", 0.8333, 0.5, 0.3577], ["H", 0.0, 0.8333, 0.3577], ["H", 0.0, 0.3333, 0.3577], ["Si", 0.9994, 0.503, 0.9997], ["Si", 0.1651, 0.8369, 0.9986], ["Si", 0.9925, 0.9945, 0.0003], ["Si", 0.1673, 0.3379, 0.0005], ["Si", 0.3328, 0.6684, 0.999], ["Si", 0.3326, 0.1695, 0.9996], ["Si", 0.498, 0.5013, 0.9992], ["Si", 0.6625, 0.8363, 0.9991], ["Si", 0.4945, 0.0007, 0.9985], ["Si", 0.6648, 0.3339, 0.0001], ["Si", 0.8293, 0.6655, 0.9995], ["Si", 0.8296, 0.1658, 0.9999], ["C", 0.1654, 0.6696, 0.0134], ["C", 0.3302, 0.001, 0.0139], ["C", 0.1622, 0.166, 0.0134], ["C", 0.3332, 0.5022, 0.0145], ["C", 0.4976, 0.8357, 0.0137], ["C", 0.4993, 0.3352, 0.0143], ["C", 0.6654, 0.6697, 0.0135], ["C", 0.8298, 0.0005, 0.0145], ["C", 0.6635, 0.1663, 0.0137], ["C", 0.8322, 0.5011, 0.014], ["C", 0.9969, 0.8309, 0.014], ["C", 0.9973, 0.3346, 0.0138], ["Si", 0.1665, 0.6674, 0.0571], ["Si", 0.3328, 0.9998, 0.0572], ["Si", 0.1659, 0.1665, 0.0572], ["Si", 0.3337, 0.5006, 0.0575], ["Si", 0.4996, 0.8338, 0.0571], ["Si", 0.4999, 0.3336, 0.0574], ["Si", 0.6665, 0.6674, 0.0571], ["Si", 0.8326, 0.0001, 0.0576], ["Si", 0.6659, 0.1663, 0.0573], ["Si", 0.8333, 0.5004, 0.0575], ["Si", 0.9996, 0.8327, 0.0574], ["Si", 0.9995, 0.3336, 0.0574], ["C", 0.1667, 0.5, 0.0719], ["C", 0.3333, 0.8333, 0.0719], ["C", 0.1667, 1.0, 0.0719], ["C", 0.3333, 0.3333, 0.0719], ["C", 0.5, 0.6667, 0.0719], ["C", 0.5, 0.1667, 0.0719], ["C", 0.6667, 0.5, 0.0719], ["C", 0.8333, 0.8333, 0.0719], ["C", 0.6667, 1.0, 0.0719], ["C", 0.8333, 0.3333, 0.0719], ["C", 0.0, 0.6667, 0.0719], ["C", 0.0, 0.1667, 0.0719], ["Si", 0.1667, 0.5, 0.1152], ["Si", 0.3333, 0.8333, 0.1152], ["Si", 0.1667, 1.0, 0.1152], ["Si", 0.3333, 0.3333, 0.1152], ["Si", 0.5, 0.6667, 0.1152], ["Si", 0.5, 0.1667, 0.1152], ["Si", 0.6667, 0.5, 0.1152], ["Si", 0.8333, 0.8333, 0.1152], ["Si", 0.6667, 1.0, 0.1152], ["Si", 0.8333, 0.3333, 0.1152], ["Si", 0.0, 0.6667, 0.1152], ["Si", 0.0, 0.1667, 0.1152], ["C", 0.1667, 0.6667, 0.1297], ["C", 0.3333, 0.0, 0.1297], ["C", 0.1667, 0.1667, 0.1297], ["C", 0.3333, 0.5, 0.1297], ["C", 0.5, 0.8333, 0.1297], ["C", 0.5, 0.3333, 0.1297], ["C", 0.6667, 0.6667, 0.1297], ["C", 0.8333, 0.0, 0.1297], ["C", 0.6667, 0.1667, 0.1297], ["C", 0.8333, 0.5, 0.1297], ["C", 0.0, 0.8333, 0.1297], ["C", 0.0, 0.3333, 0.1297], ["Si", 0.1667, 0.6667, 0.1729], ["Si", 0.3333, 0.0, 0.1729], ["Si", 0.1667, 0.1667, 0.1729], ["Si", 0.3333, 0.5, 0.1729], ["Si", 0.5, 0.8333, 0.1729], ["Si", 0.5, 0.3333, 0.1729], ["Si", 0.6667, 0.6667, 0.1729], ["Si", 0.8333, 0.0, 0.1729], ["Si", 0.6667, 0.1667, 0.1729], ["Si", 0.8333, 0.5, 0.1729], ["Si", 0.0, 0.8333, 0.1729], ["Si", 0.0, 0.3333, 0.1729], ["C", 1.0, 0.5, 0.1871], ["C", 0.1667, 0.8333, 0.1871], ["C", 0.0, 0.0, 0.1871], ["C", 0.1667, 0.3333, 0.1871], ["C", 0.3333, 0.6667, 0.1871], ["C", 0.3333, 0.1667, 0.1871], ["C", 0.5, 0.5, 0.1871], ["C", 0.6667, 0.8333, 0.1871], ["C", 0.5, 1.0, 0.1871], ["C", 0.6667, 0.3333, 0.1871], ["C", 0.8333, 0.6667, 0.1871], ["C", 0.8333, 0.1667, 0.1871], ["Si", 1.0, 0.5, 0.2305], ["Si", 0.1667, 0.8333, 0.2305], ["Si", 0.0, 0.0, 0.2305], ["Si", 0.1667, 0.3333, 0.2305], ["Si", 0.3333, 0.6667, 0.2305], ["Si", 0.3333, 0.1667, 0.2305], ["Si", 0.5, 0.5, 0.2305], ["Si", 0.6667, 0.8333, 0.2305], ["Si", 0.5, 1.0, 0.2305], ["Si", 0.6667, 0.3333, 0.2305], ["Si", 0.8333, 0.6667, 0.2305], ["Si", 0.8333, 0.1667, 0.2305], ["C", 0.1667, 0.6667, 0.2449], ["C", 0.3333, 0.0, 0.2449], ["C", 0.1667, 0.1667, 0.2449], ["C", 0.3333, 0.5, 0.2449], ["C", 0.5, 0.8333, 0.2449], ["C", 0.5, 0.3333, 0.2449], ["C", 0.6667, 0.6667, 0.2449], ["C", 0.8333, 0.0, 0.2449], ["C", 0.6667, 0.1667, 0.2449], ["C", 0.8333, 0.5, 0.2449], ["C", 0.0, 0.8333, 0.2449], ["C", 0.0, 0.3333, 0.2449], ["H", 0.1667, 0.6667, 0.2694], ["H", 0.3333, 0.0, 0.2694], ["H", 0.1667, 0.1667, 0.2694], ["H", 0.3333, 0.5, 0.2694], ["H", 0.5, 0.8333, 0.2694], ["H", 0.5, 0.3333, 0.2694], ["H", 0.6667, 0.6667, 0.2694], ["H", 0.8333, 0.0, 0.2694], ["H", 0.6667, 0.1667, 0.2694], ["H", 0.8333, 0.5, 0.2694], ["H", 0.0, 0.8333, 0.2694], ["H", 0.0, 0.3333, 0.2694], ["O", 0.3423, 0.8494, 0.8373], ["O", 0.3236, 0.9538, 0.8913], ["Sc", 0.7217, 0.1963, 0.8138], ["Sc", 0.0075, 0.8332, 0.6986], ["Sc", 0.4949, 0.8645, 0.8086], ["O", 0.8149, 0.4869, 0.9056], ["O", 0.3386, 0.8509, 0.7272], ["Sc", 0.6704, 0.8772, 0.8669], ["Sc", 0.0213, 0.8451, 0.8041], ["O", 0.6784, 0.3352, 0.7822], ["O", 0.8415, 0.6705, 0.6671], ["O", 0.3345, 0.1718, 0.9627], ["Sc", 0.6209, 0.9855, 0.9312], ["Sc", 0.314, 0.7519, 0.8793], ["O", 0.0016, 0.0125, 0.7867], ["Sc", 0.3252, 0.0317, 0.758], ["O", 0.8586, 0.3516, 0.8449], ["Sc", 0.6272, 0.4669, 0.9345], ["O", 0.9992, 0.5189, 0.7765], ["Sc", 0.0072, 0.678, 0.9318], ["O", 0.5058, 0.5021, 0.9622], ["O", 0.8335, 0.1791, 0.7765], ["O", 0.6609, 0.6456, 0.9029], ["O", 0.002, 0.0063, 0.667], ["O", 0.1664, 0.1079, 0.9085], ["Sc", 0.3484, 0.0271, 0.8495], ["O", 0.5138, 0.0174, 0.7769], ["O", 0.6835, 0.0074, 0.7266], ["O", 0.6516, 0.5098, 0.8425], ["O", 0.9864, 0.6587, 0.7229], ["O", 0.1472, 0.6526, 0.9077], ["Sc", 0.5155, 0.3478, 0.808], ["O", 0.3569, 0.6844, 0.7781], ["O", 0.506, 0.6959, 0.8377], ["O", 0.0167, 0.5032, 0.6645], ["O", 0.8131, 0.8205, 0.8459], ["Sc", 0.196, 0.5191, 0.9331], ["O", 0.0454, 0.1934, 0.8484], ["O", 0.4858, 0.1597, 0.7226], ["Sc", 0.6644, 0.176, 0.7456], ["O", 0.1836, 0.0061, 0.7181], ["O", 0.1839, 0.5091, 0.7307], ["O", 0.277, 0.5022, 0.8916], ["O", 0.3403, 0.1704, 0.6666], ["O", 0.3398, 0.1856, 0.7864], ["O", 0.1853, 0.3654, 0.7823], ["Sc", 0.8147, 0.5226, 0.7565], ["O", 0.1662, 0.3161, 0.6642], ["Sc", 0.1597, 0.1705, 0.6983], ["Sc", 0.8313, 0.3282, 0.9343], ["O", 0.0023, 0.3323, 0.9118], ["O", 0.6654, 0.8493, 0.9611], ["Sc", 0.674, 0.6922, 0.8076], ["O", 0.3288, 0.6631, 0.9622], ["O", 0.6564, 0.8421, 0.7797], ["O", 0.6803, 0.8351, 0.6654], ["O", 0.6822, 0.1756, 0.9065], ["O", 0.8261, 0.1624, 0.9615], ["O", 0.3355, 0.3462, 0.717], ["O", 0.1664, 0.3481, 0.963], ["Sc", 0.8207, 0.6505, 0.8707], ["O", 0.1659, 0.5392, 0.8388], ["O", 0.3425, 0.3652, 0.8338], ["Sc", 0.3598, 0.4819, 0.7518], ["O", 0.6704, 0.3492, 0.6656], ["O", 0.5033, 0.5182, 0.786], ["Sc", 0.5078, 0.8285, 0.7433], ["Sc", 0.5083, 0.332, 0.6964], ["Sc", 0.0077, 0.3401, 0.7516], ["Sc", 0.2788, 0.0283, 0.9305], ["Sc", 0.1653, 0.1894, 0.8093], ["O", 0.9552, 0.7982, 0.9042], ["O", 0.1584, 0.8442, 0.9603], ["Sc", 0.8476, 0.9949, 0.7589], ["O", 0.5449, 0.2031, 0.8384], ["O", 0.9687, 0.9727, 0.963], ["Sc", 0.1665, 0.6843, 0.7502], ["O", 0.8348, 0.1712, 0.6638], ["O", 0.6786, 0.3429, 0.9624], ["Y", 0.4611, 0.485, 0.8754], ["O", 0.1638, 0.0139, 0.8349], ["O", 0.3433, 0.7045, 0.6621], ["O", 0.6623, 0.0083, 0.8356], ["O", 0.8329, 0.6809, 0.7848], ["Sc", 0.9929, 0.5372, 0.822], ["O", 0.8236, 0.9784, 0.904], ["O", 0.5039, 0.5076, 0.6666], ["Sc", 0.7974, 0.8104, 0.9329], ["Sc", 0.321, 0.5306, 0.8136], ["Y", 0.0185, 0.9958, 0.8718], ["Sc", 0.6647, 0.307, 0.8769], ["Sc", 0.859, 0.4842, 0.6909], ["O", 0.8249, 0.6596, 0.9608], ["Sc", 0.351, 0.9803, 0.6908], ["O", 0.5142, 0.3362, 0.8989], ["O", 0.17, 0.8442, 0.7772], ["O", 0.991, 0.1608, 0.7244], ["Y", 0.2915, 0.5234, 0.6874], ["O", 0.164, 0.8475, 0.6656], ["O", 0.8355, 0.8522, 0.7181], ["Sc", 0.668, 0.6762, 0.6968], ["O", 0.5069, 0.0109, 0.6639], ["O", 0.49, 0.6531, 0.7211], ["O", 0.9861, 0.6986, 0.8404], ["O", 0.9996, 0.506, 0.9611], ["Sc", 0.0692, 0.3671, 0.8683], ["O", 0.839, 0.3572, 0.7279], ["O", 0.6802, 0.5041, 0.718], ["Sc", 0.8176, 0.0221, 0.6913], ["O", 0.4891, 0.0014, 0.9608], ["O", 0.5149, 0.8407, 0.8972], ["Y", 0.0291, 0.162, 0.9351]]}, "structure_after_r2scan": {"lattice_angstrom": [[9.228, 5.328, 0.0], [-9.228, 5.328, 0.0], [0.0, 0.0, 43.701]], "sites_fractional": [["Si", 0.0066, 0.5006, 0.6269], ["Si", 0.1673, 0.8339, 0.6275], ["Si", 0.0013, 0.0001, 0.6283], ["Si", 0.1655, 0.3278, 0.627], ["Si", 0.3373, 0.6773, 0.6262], ["Si", 0.3359, 0.1655, 0.6281], ["Si", 0.502, 0.5006, 0.6281], ["Si", 0.6693, 0.8334, 0.6276], ["Si", 0.5054, 0.0026, 0.6269], ["Si", 0.6691, 0.334, 0.6274], ["Si", 0.8364, 0.6661, 0.6283], ["Si", 0.835, 0.1687, 0.6272], ["C", 0.1679, 0.6695, 0.6122], ["C", 0.3352, 0.0, 0.6132], ["C", 0.1687, 0.1639, 0.6133], ["C", 0.3341, 0.5016, 0.6144], ["C", 0.5065, 0.8372, 0.6122], ["C", 0.501, 0.3337, 0.6137], ["C", 0.669, 0.6658, 0.6138], ["C", 0.8357, 0.0005, 0.6134], ["C", 0.6695, 0.1696, 0.6126], ["C", 0.8368, 0.5007, 0.6135], ["C", 0.0002, 0.8336, 0.6137], ["C", 0.0028, 0.333, 0.6125], ["Si", 0.1666, 0.6673, 0.5694], ["Si", 0.3334, 0.9999, 0.5698], ["Si", 0.1667, 0.1656, 0.5697], ["Si", 0.3333, 0.5002, 0.5701], ["Si", 0.5015, 0.8343, 0.5694], ["Si", 0.4999, 0.3331, 0.5699], ["Si", 0.6671, 0.6663, 0.57], ["Si", 0.8337, 0.9999, 0.5699], ["Si", 0.6671, 0.1672, 0.5696], ["Si", 0.8339, 0.5001, 0.5699], ["Si", 0.9997, 0.8333, 0.5699], ["Si", 0.0004, 0.3331, 0.5695], ["C", 0.1667, 0.5, 0.5552], ["C", 0.3333, 0.8333, 0.5552], ["C", 0.1667, 1.0, 0.5552], ["C", 0.3333, 0.3333, 0.5552], ["C", 0.5, 0.6667, 0.5552], ["C", 0.5, 0.1667, 0.5552], ["C", 0.6667, 0.5, 0.5552], ["C", 0.8333, 0.8333, 0.5552], ["C", 0.6667, 1.0, 0.5552], ["C", 0.8333, 0.3333, 0.5552], ["C", 0.0, 0.6667, 0.5552], ["C", 0.0, 0.1667, 0.5552], ["Si", 0.1667, 0.5, 0.5119], ["Si", 0.3333, 0.8333, 0.5119], ["Si", 0.1667, 1.0, 0.5119], ["Si", 0.3333, 0.3333, 0.5119], ["Si", 0.5, 0.6667, 0.5119], ["Si", 0.5, 0.1667, 0.5119], ["Si", 0.6667, 0.5, 0.5119], ["Si", 0.8333, 0.8333, 0.5119], ["Si", 0.6667, 1.0, 0.5119], ["Si", 0.8333, 0.3333, 0.5119], ["Si", 0.0, 0.6667, 0.5119], ["Si", 0.0, 0.1667, 0.5119], ["C", 0.1667, 0.6667, 0.4974], ["C", 0.3333, 0.0, 0.4974], ["C", 0.1667, 0.1667, 0.4974], ["C", 0.3333, 0.5, 0.4974], ["C", 0.5, 0.8333, 0.4974], ["C", 0.5, 0.3333, 0.4974], ["C", 0.6667, 0.6667, 0.4974], ["C", 0.8333, 0.0, 0.4974], ["C", 0.6667, 0.1667, 0.4974], ["C", 0.8333, 0.5, 0.4974], ["C", 0.0, 0.8333, 0.4974], ["C", 0.0, 0.3333, 0.4974], ["Si", 0.1667, 0.6667, 0.4542], ["Si", 0.3333, 0.0, 0.4542], ["Si", 0.1667, 0.1667, 0.4542], ["Si", 0.3333, 0.5, 0.4542], ["Si", 0.5, 0.8333, 0.4542], ["Si", 0.5, 0.3333, 0.4542], ["Si", 0.6667, 0.6667, 0.4542], ["Si", 0.8333, 0.0, 0.4542], ["Si", 0.6667, 0.1667, 0.4542], ["Si", 0.8333, 0.5, 0.4542], ["Si", 0.0, 0.8333, 0.4542], ["Si", 0.0, 0.3333, 0.4542], ["C", 1.0, 0.5, 0.44], ["C", 0.1667, 0.8333, 0.44], ["C", 0.0, 0.0, 0.44], ["C", 0.1667, 0.3333, 0.44], ["C", 0.3333, 0.6667, 0.44], ["C", 0.3333, 0.1667, 0.44], ["C", 0.5, 0.5, 0.44], ["C", 0.6667, 0.8333, 0.44], ["C", 0.5, 1.0, 0.44], ["C", 0.6667, 0.3333, 0.44], ["C", 0.8333, 0.6667, 0.44], ["C", 0.8333, 0.1667, 0.44], ["Si", 1.0, 0.5, 0.3966], ["Si", 0.1667, 0.8333, 0.3966], ["Si", 0.0, 0.0, 0.3966], ["Si", 0.1667, 0.3333, 0.3966], ["Si", 0.3333, 0.6667, 0.3966], ["Si", 0.3333, 0.1667, 0.3966], ["Si", 0.5, 0.5, 0.3966], ["Si", 0.6667, 0.8333, 0.3966], ["Si", 0.5, 1.0, 0.3966], ["Si", 0.6667, 0.3333, 0.3966], ["Si", 0.8333, 0.6667, 0.3966], ["Si", 0.8333, 0.1667, 0.3966], ["C", 0.1667, 0.6667, 0.3822], ["C", 0.3333, 0.0, 0.3822], ["C", 0.1667, 0.1667, 0.3822], ["C", 0.3333, 0.5, 0.3822], ["C", 0.5, 0.8333, 0.3822], ["C", 0.5, 0.3333, 0.3822], ["C", 0.6667, 0.6667, 0.3822], ["C", 0.8333, 0.0, 0.3822], ["C", 0.6667, 0.1667, 0.3822], ["C", 0.8333, 0.5, 0.3822], ["C", 0.0, 0.8333, 0.3822], ["C", 0.0, 0.3333, 0.3822], ["H", 0.1667, 0.6667, 0.3577], ["H", 0.3333, 0.0, 0.3577], ["H", 0.1667, 0.1667, 0.3577], ["H", 0.3333, 0.5, 0.3577], ["H", 0.5, 0.8333, 0.3577], ["H", 0.5, 0.3333, 0.3577], ["H", 0.6667, 0.6667, 0.3577], ["H", 0.8333, 0.0, 0.3577], ["H", 0.6667, 0.1667, 0.3577], ["H", 0.8333, 0.5, 0.3577], ["H", 0.0, 0.8333, 0.3577], ["H", 0.0, 0.3333, 0.3577], ["Si", 0.999, 0.5001, 0.9999], ["Si", 0.1647, 0.8343, 0.9989], ["Si", 0.9917, 0.9915, 0.0005], ["Si", 0.1669, 0.335, 0.0006], ["Si", 0.3319, 0.6657, 0.999], ["Si", 0.3322, 0.1674, 0.9997], ["Si", 0.4978, 0.4989, 0.9993], ["Si", 0.6623, 0.8338, 0.9993], ["Si", 0.4942, 0.9983, 0.9985], ["Si", 0.6649, 0.3315, 0.0003], ["Si", 0.8289, 0.6629, 0.9998], ["Si", 0.8294, 0.1631, 0.0], ["C", 0.1651, 0.6673, 0.0134], ["C", 0.3302, 0.9992, 0.0138], ["C", 0.1619, 0.1637, 0.0134], ["C", 0.3328, 0.5, 0.0144], ["C", 0.497, 0.8333, 0.0136], ["C", 0.4992, 0.3331, 0.0143], ["C", 0.6649, 0.6675, 0.0135], ["C", 0.8295, 0.9982, 0.0146], ["C", 0.6632, 0.1639, 0.0137], ["C", 0.8319, 0.4988, 0.0142], ["C", 0.9967, 0.8287, 0.0141], ["C", 0.9971, 0.3323, 0.0138], ["Si", 0.1664, 0.667, 0.0571], ["Si", 0.3328, 0.9994, 0.0572], ["Si", 0.1657, 0.166, 0.0572], ["Si", 0.3336, 0.5001, 0.0574], ["Si", 0.4994, 0.8333, 0.0571], ["Si", 0.4998, 0.3332, 0.0574], ["Si", 0.6664, 0.667, 0.0572], ["Si", 0.8324, 0.9997, 0.0576], ["Si", 0.6657, 0.1657, 0.0573], ["Si", 0.8333, 0.5, 0.0575], ["Si", 0.9994, 0.8321, 0.0575], ["Si", 0.9993, 0.3331, 0.0574], ["C", 0.1667, 0.5, 0.0719], ["C", 0.3333, 0.8333, 0.0719], ["C", 0.1667, 1.0, 0.0719], ["C", 0.3333, 0.3333, 0.0719], ["C", 0.5, 0.6667, 0.0719], ["C", 0.5, 0.1667, 0.0719], ["C", 0.6667, 0.5, 0.0719], ["C", 0.8333, 0.8333, 0.0719], ["C", 0.6667, 1.0, 0.0719], ["C", 0.8333, 0.3333, 0.0719], ["C", 0.0, 0.6667, 0.0719], ["C", 0.0, 0.1667, 0.0719], ["Si", 0.1667, 0.5, 0.1152], ["Si", 0.3333, 0.8333, 0.1152], ["Si", 0.1667, 1.0, 0.1152], ["Si", 0.3333, 0.3333, 0.1152], ["Si", 0.5, 0.6667, 0.1152], ["Si", 0.5, 0.1667, 0.1152], ["Si", 0.6667, 0.5, 0.1152], ["Si", 0.8333, 0.8333, 0.1152], ["Si", 0.6667, 1.0, 0.1152], ["Si", 0.8333, 0.3333, 0.1152], ["Si", 0.0, 0.6667, 0.1152], ["Si", 0.0, 0.1667, 0.1152], ["C", 0.1667, 0.6667, 0.1297], ["C", 0.3333, 0.0, 0.1297], ["C", 0.1667, 0.1667, 0.1297], ["C", 0.3333, 0.5, 0.1297], ["C", 0.5, 0.8333, 0.1297], ["C", 0.5, 0.3333, 0.1297], ["C", 0.6667, 0.6667, 0.1297], ["C", 0.8333, 0.0, 0.1297], ["C", 0.6667, 0.1667, 0.1297], ["C", 0.8333, 0.5, 0.1297], ["C", 0.0, 0.8333, 0.1297], ["C", 0.0, 0.3333, 0.1297], ["Si", 0.1667, 0.6667, 0.1729], ["Si", 0.3333, 0.0, 0.1729], ["Si", 0.1667, 0.1667, 0.1729], ["Si", 0.3333, 0.5, 0.1729], ["Si", 0.5, 0.8333, 0.1729], ["Si", 0.5, 0.3333, 0.1729], ["Si", 0.6667, 0.6667, 0.1729], ["Si", 0.8333, 0.0, 0.1729], ["Si", 0.6667, 0.1667, 0.1729], ["Si", 0.8333, 0.5, 0.1729], ["Si", 0.0, 0.8333, 0.1729], ["Si", 0.0, 0.3333, 0.1729], ["C", 1.0, 0.5, 0.1871], ["C", 0.1667, 0.8333, 0.1871], ["C", 0.0, 0.0, 0.1871], ["C", 0.1667, 0.3333, 0.1871], ["C", 0.3333, 0.6667, 0.1871], ["C", 0.3333, 0.1667, 0.1871], ["C", 0.5, 0.5, 0.1871], ["C", 0.6667, 0.8333, 0.1871], ["C", 0.5, 1.0, 0.1871], ["C", 0.6667, 0.3333, 0.1871], ["C", 0.8333, 0.6667, 0.1871], ["C", 0.8333, 0.1667, 0.1871], ["Si", 1.0, 0.5, 0.2305], ["Si", 0.1667, 0.8333, 0.2305], ["Si", 0.0, 0.0, 0.2305], ["Si", 0.1667, 0.3333, 0.2305], ["Si", 0.3333, 0.6667, 0.2305], ["Si", 0.3333, 0.1667, 0.2305], ["Si", 0.5, 0.5, 0.2305], ["Si", 0.6667, 0.8333, 0.2305], ["Si", 0.5, 1.0, 0.2305], ["Si", 0.6667, 0.3333, 0.2305], ["Si", 0.8333, 0.6667, 0.2305], ["Si", 0.8333, 0.1667, 0.2305], ["C", 0.1667, 0.6667, 0.2449], ["C", 0.3333, 0.0, 0.2449], ["C", 0.1667, 0.1667, 0.2449], ["C", 0.3333, 0.5, 0.2449], ["C", 0.5, 0.8333, 0.2449], ["C", 0.5, 0.3333, 0.2449], ["C", 0.6667, 0.6667, 0.2449], ["C", 0.8333, 0.0, 0.2449], ["C", 0.6667, 0.1667, 0.2449], ["C", 0.8333, 0.5, 0.2449], ["C", 0.0, 0.8333, 0.2449], ["C", 0.0, 0.3333, 0.2449], ["H", 0.1667, 0.6667, 0.2694], ["H", 0.3333, 0.0, 0.2694], ["H", 0.1667, 0.1667, 0.2694], ["H", 0.3333, 0.5, 0.2694], ["H", 0.5, 0.8333, 0.2694], ["H", 0.5, 0.3333, 0.2694], ["H", 0.6667, 0.6667, 0.2694], ["H", 0.8333, 0.0, 0.2694], ["H", 0.6667, 0.1667, 0.2694], ["H", 0.8333, 0.5, 0.2694], ["H", 0.0, 0.8333, 0.2694], ["H", 0.0, 0.3333, 0.2694], ["O", 0.3448, 0.8377, 0.8379], ["O", 0.3245, 0.9439, 0.892], ["Sc", 0.7225, 0.1828, 0.8141], ["Sc", 0.0077, 0.8246, 0.6982], ["Sc", 0.4947, 0.8514, 0.8088], ["O", 0.8135, 0.4789, 0.9058], ["O", 0.3392, 0.8413, 0.7276], ["Sc", 0.6706, 0.8643, 0.8673], ["Sc", 0.0239, 0.8339, 0.8047], ["O", 0.6801, 0.3229, 0.7824], ["O", 0.8411, 0.6647, 0.6671], ["O", 0.3345, 0.1696, 0.9628], ["Sc", 0.6194, 0.9787, 0.9315], ["Sc", 0.3138, 0.7405, 0.88], ["O", 0.0023, 0.0002, 0.7871], ["Sc", 0.3257, 0.0198, 0.758], ["O", 0.8601, 0.3399, 0.8449], ["Sc", 0.6254, 0.4599, 0.935], ["O", 0.0003, 0.5067, 0.7761], ["Sc", 0.0083, 0.6731, 0.9327], ["O", 0.5059, 0.4989, 0.9623], ["O", 0.8347, 0.1678, 0.7765], ["O", 0.6605, 0.638, 0.9027], ["O", 0.002, 0.0012, 0.6671], ["O", 0.1662, 0.0971, 0.9091], ["Sc", 0.3487, 0.0148, 0.8501], ["O", 0.5149, 0.0042, 0.7769], ["O", 0.6853, 0.9973, 0.7269], ["O", 0.6524, 0.4933, 0.844], ["O", 0.9871, 0.6495, 0.7229], ["O", 0.1445, 0.6441, 0.9079], ["Sc", 0.5167, 0.3349, 0.8086], ["O", 0.3597, 0.6715, 0.7782], ["O", 0.5076, 0.6825, 0.8378], ["O", 0.0143, 0.4999, 0.6641], ["O", 0.8135, 0.8078, 0.8461], ["Sc", 0.1956, 0.5122, 0.9335], ["O", 0.049, 0.185, 0.849], ["O", 0.4865, 0.1501, 0.7227], ["Sc", 0.6652, 0.1658, 0.7456], ["O", 0.1843, 0.9969, 0.7181], ["O", 0.1861, 0.4988, 0.7309], ["O", 0.2776, 0.4976, 0.8916], ["O", 0.3394, 0.1644, 0.6667], ["O", 0.3408, 0.171, 0.7873], ["O", 0.1871, 0.3529, 0.7823], ["Sc", 0.8148, 0.5113, 0.7564], ["O", 0.1667, 0.3127, 0.6646], ["Sc", 0.1618, 0.1632, 0.6977], ["Sc", 0.8312, 0.3219, 0.9346], ["O", 0.0024, 0.3253, 0.912], ["O", 0.6647, 0.8447, 0.9612], ["Sc", 0.6756, 0.6814, 0.8076], ["O", 0.3268, 0.6595, 0.9621], ["O", 0.6589, 0.8306, 0.7799], ["O", 0.6804, 0.8299, 0.6655], ["O", 0.682, 0.1689, 0.9067], ["O", 0.8263, 0.1576, 0.9615], ["O", 0.3375, 0.3371, 0.7172], ["O", 0.1657, 0.3424, 0.963], ["Sc", 0.8224, 0.6403, 0.8712], ["O", 0.1645, 0.5256, 0.8382], ["O", 0.3452, 0.3535, 0.8339], ["Sc", 0.3626, 0.4723, 0.7519], ["O", 0.6703, 0.3441, 0.6653], ["O", 0.5056, 0.5056, 0.7863], ["Sc", 0.5095, 0.8192, 0.7437], ["Sc", 0.5085, 0.3224, 0.696], ["Sc", 0.009, 0.3285, 0.7515], ["Sc", 0.2848, 0.0237, 0.9314], ["Sc", 0.1666, 0.1775, 0.8097], ["O", 0.9535, 0.7898, 0.9047], ["O", 0.1587, 0.8402, 0.9605], ["Sc", 0.8499, 0.9839, 0.7587], ["O", 0.5456, 0.1895, 0.8386], ["O", 0.9673, 0.9672, 0.9632], ["Sc", 0.1653, 0.6727, 0.7499], ["O", 0.8347, 0.1669, 0.6641], ["O", 0.6788, 0.3384, 0.9626], ["Y", 0.4606, 0.4752, 0.8758], ["O", 0.1634, 0.0016, 0.8355], ["O", 0.3411, 0.6989, 0.6627], ["O", 0.6642, 0.9945, 0.8354], ["O", 0.835, 0.6663, 0.7859], ["Sc", 0.9918, 0.5254, 0.8217], ["O", 0.8247, 0.9702, 0.904], ["O", 0.5043, 0.5021, 0.6666], ["Sc", 0.7962, 0.8032, 0.9334], ["Sc", 0.3207, 0.5172, 0.8138], ["Y", 0.0191, 0.9863, 0.8724], ["Sc", 0.6642, 0.3004, 0.8769], ["Sc", 0.8578, 0.4744, 0.6908], ["O", 0.824, 0.6542, 0.961], ["Sc", 0.3505, 0.9697, 0.6907], ["O", 0.5126, 0.3261, 0.8996], ["O", 0.1723, 0.8322, 0.7777], ["O", 0.9926, 0.151, 0.7245], ["Y", 0.2973, 0.519, 0.6875], ["O", 0.1638, 0.8427, 0.6653], ["O", 0.8366, 0.8433, 0.7181], ["Sc", 0.6694, 0.6684, 0.6962], ["O", 0.5074, 0.0079, 0.6638], ["O", 0.4928, 0.6445, 0.7215], ["O", 0.9878, 0.6864, 0.841], ["O", 0.9991, 0.5011, 0.9612], ["Sc", 0.064, 0.3566, 0.8682], ["O", 0.8392, 0.3469, 0.7279], ["O", 0.6812, 0.4948, 0.718], ["Sc", 0.8191, 0.0163, 0.6909], ["O", 0.4879, 0.9984, 0.9607], ["O", 0.5158, 0.8315, 0.8975], ["Y", 0.0306, 0.1553, 0.9354]]}, "definitions": "The barrier for holes is the channel's valence edge less the insulator's, and that for electrons is the insulator's conduction edge less the channel's. By our own rule, the glass's valence edge passes over one filled level for every 20 anions, which in oxides usually puts it 0.2 to 0.7 eV under the highest, and with nitrogen can put it further. Its conduction edge passes over up to as many empty levels that are spread over fewer than ten atoms.", "run_times": ["r²SCAN and HSE06 on the channel's crystal (8 atoms): 8 s on 16 vCPUs (Intel Xeon).", "melt, quench and vibrations of the glass with PET-MAD, 6 runs (105 atoms): 2,386 to 2,603 s each on 4 vCPUs (AMD EPYC).", "r²SCAN relaxation of the glass in the DFT code, 6 runs (105 atoms): 114 to 541 s each on 16 vCPUs (AMD EPYC, Intel Xeon).", "levels of the glass in the DFT code, once with HSE06 and twice with dielectric-dependent PBE0, 6 runs (105 atoms): 215 to 831 s each on 16 vCPUs (AMD EPYC, Intel Xeon).", "melt and quench of the insulator on the channel with PET-MAD, 10 runs (280 atoms): 1,102 to 3,342 s each on 16 vCPUs (AMD EPYC).", "r²SCAN relaxation of the stack in the DFT code, 10 runs (376 atoms): 159 to 550 s each on 16 vCPUs (AMD EPYC, Intel Xeon)."]}